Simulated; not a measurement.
{"formula": "RbNa3Be4Cl12", "space_group": "R32", "property": "relaxed structure and formation energy", "method": {"name": "r²SCAN+rVV10", "program": "dft"}, "notes": ["A learned potential took the relaxation's first steps, and DFT finished it. No distortion of lower symmetry was looked for, except any that an order of spins or orbitals brings, so the crystal may be unstable against one.", "The hull is built from a list of measured and predicted phases of these elements, in the same method. Most of those were relaxed by a learned potential and then loosely by DFT, which in a few left the potential's cell as it was.", "A label such as Be1 counts that element's sites, in the structure's order.", "The formation energy is relative to bcc Rb, bcc Na, hcp Be and Cl₂ molecules.", "Our list of phases has no other structure of this formula, so none was compared.", "The gap of a halide in r²SCAN+rVV10 is typically 25 to 35% too narrow, by our tests."], "values": {"formation_energy_eV_per_atom": -1.855, "energy_above_hull_meV_per_atom": 68, "cohesive_energy_eV_per_atom": 3.63, "band_gap_eV": 6.12, "gap_is_direct": true, "least_direct_gap_eV": 6.12, "density_g_per_cm3": 1.96, "volume_Å3_per_atom": 26.15, "magnetic_order": "none", "dimensions_of_bonding": 3, "is_polar": false, "nearest_neighbours_Å": {"Be–Cl": 1.92, "Na–Cl": 2.71, "Rb–Cl": 3.28}, "neighbours": {"Rb": "6 Cl at 3.28 Å", "Na": "6 Cl (2 at 2.71, 2 at 2.78 and 2 at 2.80 Å) [NaCl₆ octahedron, angles 79 to 100°]", "Be1 and Be2": "3 Cl at 1.92 to 1.93 Å [BeCl₃ trigonal plane]", "Cl1 and Cl2": "1 Be at 1.92 to 1.93 Å and 2 Na at 2.78 to 2.80 Å", "Cl3": "1 Be at 1.92 Å, 1 Na at 2.71 Å and 1 Rb at 3.28 Å"}, "lowest_mixture_of_other_formulas": [{"formula": "Na2BeCl4", "space_group": "Pnma", "share_of_atoms": 0.525, "formation_energy_eV_per_atom": -1.972, "structure_is_from": "the Materials Project"}, {"formula": "RbBeCl3", "space_group": "C2/m", "share_of_atoms": 0.25, "formation_energy_eV_per_atom": -2.015, "structure_is_from": "OQMD"}, {"formula": "BeCl2", "space_group": "I4_1/acd", "share_of_atoms": 0.225, "formation_energy_eV_per_atom": -1.707, "structure_is_from": "the Materials Project"}], "energy_above_that_mixture_meV_per_atom": 68}, "structure": {"cell": {"a": 13.31, "c": 10.228}, "sites": [["Rb", "3a", 0, 0, 0], ["Na", "9d", 0.5539, 0, 0], ["Be", "3b", 0, 0, 0.5], ["Be", "9e", 0.4429, 0, 0.5], ["Cl", "9e", 0.5878, 0, 0.5], ["Cl", "9e", 0.8556, 0, 0.5], ["Cl", "18f", 0.0332, 0.2211, 0.1754]], "relaxed_in": "r²SCAN+rVV10", "before_relaxation": {"source": "a calculated one from the Alexandria database", "space_group": "R32", "cell": {"a": 13.451, "c": 11.011}, "sites": [["Rb", "3a", 0, 0, 0], ["Na", "9d", 0.5498, 0, 0], ["Be", "3b", 0, 0, 0.5], ["Be", "9e", 0.4462, 0, 0.5], ["Cl", "9e", 0.59, 0, 0.5], ["Cl", "9e", 0.8567, 0, 0.5], ["Cl", "18f", 0.0288, 0.218, 0.1758]]}}, "notes_on_the_results": {"notes": ["Through its 6 Cl, Na shares edges with 2 Na, and corners with 6 Be. Through its 3 Cl, Be1 shares corners with 6 Na. Through its 3 Cl, Be2 shares corners with 4 Na. That count leaves out Rb.", "No moments survive from a start with parallel spins.", "The band gap is direct, at Γ."], "on_the_method": {"known_error": "On compounds with a large volume per atom in our tests, it missed measured formation enthalpies by 0.06 eV per atom and volumes by 1.7% on average. Its competing phases and elements may have used any of our builds. Put on one zero, their energies agreed within 0.13 meV per atom in nine of ten, but about one magnetic run in fifty ended in another state."}}, "run_times": {"relaxation_and_ground_state": ["The learned potential PET-MAD, first guess at the structure, which DFT may not use (20 atoms): 12 s on 4 vCPUs (AMD EPYC).", "r²SCAN+rVV10 single point (20 atoms, 3×3×3 k-mesh, spin-polarised): 30 s on 4 vCPUs (Intel Xeon).", "r²SCAN+rVV10 single point (20 atoms, 100 k-points): 18 s on 16 vCPUs (Intel Xeon).", "r²SCAN+rVV10 relaxation (20 atoms, 3×3×3 k-mesh, 6 steps): 17 s on 16 vCPUs (Intel Xeon).", "r²SCAN+rVV10 single point with band energies (20 atoms, 3×3×3 k-mesh, bands at 31 k-points): 15 s on 16 vCPUs (Intel Xeon).", "r²SCAN+rVV10 single point with band energies (20 atoms, 3×3×3 k-mesh, bands at 3 k-points): 13 s on 4 vCPUs (Intel Xeon).", "Together these used 17 vCPU-minutes."]}}